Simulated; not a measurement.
{"formula": "LiLa2Rh4As3", "space_group": "P-4m2", "property": "relaxed structure and formation energy", "method": {"name": "r²SCAN", "program": "dft", "known_error": "On compounds other than oxides and halides in our tests, it missed measured formation enthalpies by 0.06 eV per atom and volumes by 1.6% on average. Its competing phases and elements may have used any of our builds. Put on one zero, their energies agreed within 0.13 meV per atom in nine of ten, but about one magnetic run in fifty ended in another state."}, "notes": ["A learned potential took the relaxation's first steps, and DFT finished it. No distortion of lower symmetry was looked for, except any that an order of spins or orbitals brings, so the crystal may be unstable against one.", "The hull is built from a list of measured and predicted phases of these elements, in the same method. Most of those were relaxed by a learned potential and then loosely by DFT, which in a few left the potential's cell as it was.", "In our tests the cohesive energies of 22 transition metals missed by 0.4 eV per atom on average, and a compound carries its elements' errors in proportion.", "The states at the Fermi level are averaged over about 0.1 eV.", "A label such as Rh1 counts that element's sites, in the structure's order.", "Our list of phases has no other structure of this formula, so none was compared."], "values": {"formation_energy_eV_per_atom": -1.029, "energy_above_hull_meV_per_atom": 0, "cohesive_energy_eV_per_atom": 5.01, "band_gap_eV": 0.0, "states_at_fermi_level_per_eV_per_atom": 0.35, "unenhanced_sommerfeld_coefficient_mJ_per_K2_per_mol_of_atoms": 0.82, "density_g_per_cm3": 8.46, "volume_Å3_per_atom": 18.07, "magnetic_order": "none", "dimensions_of_bonding": 3, "is_polar": false, "nearest_neighbours_Å": {"Rh–As": 2.42, "Li–Rh": 2.51, "La–Rh": 3.15}, "neighbours": {"Li": "4 Rh at 2.51 Å, 4 As at 2.94 Å and 4 La at 3.28 Å", "La": "8 Rh (4 at 3.15 and 4 at 3.40 Å), 6 As (4 at 3.21 and 2 at 3.28 Å) and 2 Li at 3.28 Å [LaAs₆ trigonal prism; 1 more As at 4.09 Å]", "Rh1 and Rh2": "4 As at 2.51 Å, 4 Rh at 2.94 Å and 4 La at 3.40 Å [RhAs₄ tetrahedron]", "Rh3": "3 As (1 at 2.42 and 2 at 2.51 Å), 2 Li at 2.51 Å and 4 La at 3.15 Å", "As1": "4 Rh at 2.51 Å, 4 Li at 2.94 Å and 4 La at 3.28 Å", "As2": "5 Rh (1 at 2.42 and 4 at 2.51 Å) and 4 La at 3.21 Å"}, "lowest_mixture_of_other_formulas": [{"formula": "LaRh3As2", "space_group": "C2/m", "share_of_atoms": 0.4, "formation_energy_eV_per_atom": -0.96, "structure_is_from": "Alexandria"}, {"formula": "LaRh2As", "space_group": "Cmcm", "share_of_atoms": 0.4, "formation_energy_eV_per_atom": -1.006, "structure_is_by_analogy": true}, {"formula": "Li3LaAs2", "space_group": "P-3m1", "share_of_atoms": 0.2, "formation_energy_eV_per_atom": -1.18, "structure_is_from": "the Materials Project"}], "energy_above_that_mixture_meV_per_atom": -6}, "structure": {"cell": {"a": 4.162, "c": 10.434}, "sites": [["Li", "1a", 0, 0, 0], ["La", "2g", 0, 0.5, 0.2426], ["Rh", "1c", 0.5, 0.5, 0.5], ["Rh", "1d", 0, 0, 0.5], ["Rh", "2g", 0, 0.5, 0.866], ["As", "1b", 0.5, 0.5, 0], ["As", "2g", 0, 0.5, 0.6342]], "relaxed_in": "r²SCAN", "before_relaxation": {"source": "a calculated one from the Alexandria database", "space_group": "P-4m2", "cell": {"a": 4.191, "c": 10.461}, "sites": [["Li", "1a", 0, 0, 0], ["La", "2g", 0, 0.5, 0.2436], ["Rh", "1c", 0.5, 0.5, 0.5], ["Rh", "1d", 0, 0, 0.5], ["Rh", "2g", 0, 0.5, 0.8675], ["As", "1b", 0.5, 0.5, 0], ["As", "2g", 0, 0.5, 0.6352]]}}, "notes_on_the_results": {"notes": ["Through its 4 As, Li shares edges with 4 Li, 4 La and 4 Rh, and corners with 4 Li (Li–As–Li 180°), 8 La and 8 Rh. Through its 6 As, La shares faces with 2 La, edges with 2 Li, 2 La and 9 Rh, and corners with 4 Li, 8 La (La–As–La 127 to 133°) and 10 Rh. Through their 4 As, Rh1 and Rh2 each share edges with 4 La and 4 Rh, and corners with 8 La and 8 Rh (Rh–As–Rh 112 to 124°). Through its 3 As, Rh3 shares edges with 2 Li and 5 La, and corners with 4 Li, 2 La and 10 Rh (Rh–As–Rh 108 to 124°).", "The formation energy is relative to bcc Li, double hcp La, fcc Rh and black As (not its usual form).", "The relaxed crystal is itself among the listed phases, one from Alexandria.", "No lower state came from starting with parallel or opposed spins."]}, "run_times": {"relaxation_and_ground_state": ["The learned potential PET-MAD, first guess at the structure, which DFT may not use (10 atoms): 14 s on 4 vCPUs (AMD EPYC).", "r²SCAN single point, 9 runs (10 atoms): from 15 s (196 k-points, light settings) to 86 s (486 k-points) on 4 vCPUs (Intel Xeon), summing to 7.1 min.", "r²SCAN single point, 3 runs (20 atoms, spin-polarised, light settings): from 22 s (98 k-points) to 38 s (128 k-points) on 16 vCPUs (Intel Xeon), summing to 85 s.", "r²SCAN relaxation (10 atoms, 200 k-points, 5 steps): 31 s on 4 vCPUs (Intel Xeon).", "r²SCAN single point with band energies (10 atoms, 256 k-points, bands at 126 k-points): 16 s on 16 vCPUs (Intel Xeon).", "Together these used 58 vCPU-minutes."]}}